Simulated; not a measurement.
{"material": "amorphous Zn₅₉Sn₄₁ oxide", "family": "amorphous oxide semiconductors", "design": {"base": "Sn", "second": "Zn", "second_percent": 59, "third": null, "third_percent": 0, "fourth": null, "fourth_percent": 0}, "nominal_atomic_percent": {"O": 58.51, "Sn": 17.01, "Zn": 24.48}, "method": "One cell of this glass, which learned potentials quenched from the melt and DFT then relaxed. One cell's values scatter about the glass's. Springs kept the hot anions from pairing. So fast a quench leaves more disorder than a real glass has, and the composition may really crystallise or unmix. VASP then calculated the cells in r²SCAN+rVV10 at one k-point, without spin. A cell counts as relaxed if no force is over 0.15 eV/Å. A learned potential proposes how the ions follow a strain or a field, and directions in which it slides are pinned. That can leave one cell's modulus a fifth too high. The moduli are Voigt's averages, an upper bound. Neighbours are counted within 1.32 times the cation's usual distance to its three nearest anions, and their means are over the cations. The mean bond length averages each kind of bond's median. The formation energy is from the elements' crystals and molecules, whose runs had their own cutoff and k-meshes, with no correction. The electrons' responses are plain r²SCAN's. The spectrum is of independent electrons on a finer mesh, with the empty bands raised by HSE06's shift. Tauc's line is fitted where α is 30,000 to 200,000 per cm, and no gap is given where it ends well below the cells' lowest transitions. The index is at 633 nm, from ε∞ in a finite field, with that spectrum's dispersion.", "check_against_measurements": {"summary": "Against measurements on dense films and bulk glasses of oxides and oxynitrides, this method's mean error, and its root-mean-square error in a change, were: density 1% low and 5% (45 cases); Young's modulus 18% low and 21% (29 cases); index 1% high and 3% (34 cases); dielectric constant κ 3% low and 37% (76 cases); Tauc gap 13% low and 23% (31 cases, and 1 with no value). Over amorphous materials of all sorts, they were 1% high and 2% for 50 bond lengths, and 1% high and 13% for 53 coordination numbers. No formation energy or thermal conductivity was compared.", "properties": {"density": {"bar": "met", "least_change_taken_as_resolved": "12%"}, "Young's modulus": {"bar": "missed, with an error in a change of 21% (23% among films), against a bar of 11% and 64% for predicting no change", "least_change_taken_as_resolved": "26%"}, "refractive index": {"bar": "missed, with an error in a change of 4.1% among films, against a bar of 3.5% and 19% for predicting no change", "least_change_taken_as_resolved": "7%"}, "dielectric constant κ": {"bar": "missed, with an error in a change of 37% (45% among films), against a bar of 15% and 90% for predicting no change", "least_change_taken_as_resolved": "57%"}, "mean bond length": {"bar": "missed, with an error in a change of 2.7% among films, against a bar of 2% and 22% for predicting no change", "least_change_taken_as_resolved": "4%"}, "mean coordination number": {"bar": "missed, with an error in a change of 13% (15% among films), against a bar of 10% and 69% for predicting no change", "least_change_taken_as_resolved": "17%"}}}, "atoms_in_the_cell": {"O": 58, "Sn": 17, "Zn": 24}, "density_g_per_cm3": 6.157, "youngs_modulus_gpa": 109.818, "mean_coordination": 4.976, "mean_bond_length_angstrom": 2.024, "formation_energy_ev_per_atom": -1.672, "bulk_modulus_gpa": 123.146, "shear_modulus_gpa": 40.632, "failures": [], "structure_from_the_learned_potential": {"cubic_cell_side_angstrom": 10.691, "positions_angstrom": {"O": [[5.696, 4.597, 6.386], [6.352, 9.601, 6.88], [9.117, 0.858, 2.378], [0.91, 7.462, 7.074], [9.183, 5.806, 1.322], [5.977, 2.144, 4.448], [7.46, 10.351, 4.457], [1.139, 8.712, 1.378], [7.172, 6.346, 9.664], [3.787, 9.315, 0.144], [1.405, 10.601, 3.61], [0.194, 5.159, 5.935], [4.258, 10.332, 5.109], [10.002, 5.695, 8.735], [8.642, 0.234, 7.647], [9.73, 3.487, 10.663], [2.223, 7.209, 9.554], [2.909, 5.564, 3.917], [6.811, 6.612, 2.961], [1.079, 3.029, 2.323], [4.405, 6.403, 1.049], [3.683, 9.844, 7.697], [9.321, 8.699, 2.563], [6.677, 9.349, 1.869], [8.474, 2.179, 5.617], [7.934, 1.059, 10.213], [8.092, 7.695, 5.215], [4.606, 7.307, 7.954], [5.269, 4.514, 3.609], [3.744, 8.234, 2.685], [1.893, 4.522, 8.976], [6.577, 1.798, 1.953], [8.967, 7.965, 7.813], [7.898, 3.538, 8.679], [2.735, 1.787, 9.597], [8.252, 4.912, 5.865], [9.997, 9.995, 5.546], [3.569, 2.669, 6.759], [0.775, 9.572, 9.005], [0.314, 2.409, 4.987], [2.968, 5.46, 6.444], [1.41, 0.468, 6.89], [4.514, 4.495, 9.281], [6.166, 1.69, 7.221], [9.728, 8.075, 10.547], [8.81, 3.453, 3.089], [0.054, 1.045, 0.051], [10.569, 2.376, 7.92], [6.988, 4.294, 0.644], [0.405, 7.323, 3.865], [3.291, 2.678, 4.077], [3.988, 0.728, 2.009], [5.316, 7.331, 4.929], [3.752, 3.609, 1.35], [1.51, 6.103, 1.383], [2.676, 8.272, 5.447], [6.505, 9.38, 9.626], [5.356, 1.424, 9.754]], "Sn": [[1.594, 6.542, 5.294], [7.792, 1.698, 3.68], [4.712, 6.432, 3.102], [8.587, 5.028, 10.111], [6.796, 0.373, 8.634], [2.768, 7.653, 0.82], [7.552, 8.48, 3.419], [7.242, 3.379, 6.806], [0.187, 7.609, 8.933], [4.532, 8.6, 6.303], [3.288, 5.832, 8.396], [4.026, 4.053, 5.355], [10.152, 2.368, 1.524], [10.509, 7.182, 1.835], [8.337, 9.306, 6.418], [4.764, 2.478, 2.705], [10.269, 1.163, 6.317]], "Zn": [[1.618, 1.758, 3.735], [3.232, 0.843, 6.356], [1.75, 9.27, 7.191], [0.147, 9.862, 0.206], [5.912, 0.524, 5.547], [4.845, 9.707, 1.826], [9.364, 6.267, 6.783], [0.01, 9.37, 3.83], [6.735, 6.065, 5.378], [4.633, 8.869, 9.18], [2.797, 3.581, 10.386], [9.812, 3.921, 4.798], [2.896, 9.548, 3.859], [3.681, 0.689, 0.1], [6.611, 2.532, 0.07], [5.632, 5.498, 10.537], [1.201, 0.923, 8.89], [7.728, 4.959, 2.367], [2.259, 4.55, 2.297], [0.508, 4.224, 7.733], [7.697, 0.062, 1.13], [7.907, 8.081, 9.591], [4.356, 2.571, 8.481], [9.349, 2.05, 9.346]]}}, "structure_relaxed_by_dft": {"cubic_cell_side_angstrom": 10.679, "positions_angstrom": {"O": [[5.693, 4.603, 6.375], [6.347, 9.582, 6.872], [9.117, 0.851, 2.387], [0.935, 7.44, 7.079], [9.172, 5.791, 1.327], [5.969, 2.162, 4.452], [7.435, 10.338, 4.441], [1.137, 8.698, 1.384], [7.159, 6.339, 9.65], [3.777, 9.312, 0.142], [1.397, 10.588, 3.556], [0.201, 5.149, 5.926], [4.256, 10.324, 5.096], [9.986, 5.687, 8.731], [8.634, 0.228, 7.646], [9.719, 3.481, 10.651], [2.22, 7.2, 9.555], [2.907, 5.576, 3.911], [6.801, 6.602, 2.96], [1.093, 3.021, 2.305], [4.401, 6.396, 1.048], [3.685, 9.851, 7.684], [9.298, 8.69, 2.552], [6.681, 9.316, 1.842], [8.452, 2.162, 5.617], [7.926, 1.055, 10.207], [8.09, 7.678, 5.208], [4.587, 7.308, 7.936], [5.263, 4.514, 3.607], [3.748, 8.232, 2.68], [1.876, 4.526, 8.978], [6.573, 1.787, 1.962], [8.965, 7.953, 7.805], [7.89, 3.531, 8.668], [2.728, 1.788, 9.583], [8.248, 4.9, 5.856], [9.972, 9.983, 5.527], [3.569, 2.667, 6.749], [0.77, 9.562, 8.992], [0.292, 2.393, 4.955], [2.972, 5.456, 6.432], [1.402, 0.461, 6.867], [4.51, 4.488, 9.258], [6.155, 1.689, 7.22], [9.719, 8.065, 10.543], [8.797, 3.448, 3.087], [0.051, 1.048, 0.053], [10.549, 2.373, 7.904], [6.977, 4.284, 0.647], [0.381, 7.299, 3.865], [3.283, 2.686, 4.07], [3.98, 0.72, 2.023], [5.323, 7.344, 4.911], [3.758, 3.607, 1.348], [1.511, 6.096, 1.382], [2.673, 8.27, 5.437], [6.497, 9.366, 9.622], [5.346, 1.411, 9.751]], "Sn": [[1.592, 6.54, 5.285], [7.785, 1.693, 3.681], [4.704, 6.429, 3.1], [8.572, 5.02, 10.103], [6.788, 0.373, 8.631], [2.769, 7.648, 0.827], [7.534, 8.469, 3.416], [7.23, 3.376, 6.798], [0.188, 7.596, 8.929], [4.53, 8.593, 6.291], [3.276, 5.825, 8.386], [4.026, 4.048, 5.353], [10.142, 2.367, 1.527], [10.495, 7.171, 1.836], [8.327, 9.287, 6.417], [4.759, 2.473, 2.703], [10.25, 1.16, 6.303]], "Zn": [[1.627, 1.75, 3.732], [3.234, 0.837, 6.367], [1.749, 9.257, 7.178], [0.162, 9.859, 0.214], [5.901, 0.533, 5.547], [4.856, 9.699, 1.812], [9.351, 6.255, 6.776], [10.677, 9.372, 3.809], [6.736, 6.058, 5.357], [4.628, 8.859, 9.172], [2.773, 3.572, 10.384], [9.8, 3.931, 4.786], [2.897, 9.554, 3.846], [3.667, 0.683, 0.102], [6.596, 2.519, 0.083], [5.62, 5.489, 10.52], [1.2, 0.928, 8.869], [7.708, 4.952, 2.367], [2.26, 4.548, 2.299], [0.497, 4.215, 7.729], [7.732, 0.037, 1.131], [7.898, 8.074, 9.601], [4.354, 2.575, 8.478], [9.339, 2.044, 9.335]]}}, "run_times": ["melt and quench on the learned potential PET-MAD-S 1.6 (with VASP's single points, to correct its pressure), 6 runs (99 to 101 atoms): 2,045 to 5,163 s each on 16 vCPUs (AMD EPYC, Intel Xeon).", "r²SCAN+rVV10 relaxation in VASP, 6 runs (99 to 101 atoms): 806 to 1,760 s each on 16 vCPUs (AMD EPYC, Intel Xeon).", "r²SCAN response to a field in VASP, 4 runs (99 to 101 atoms): 1,688 to 4,333 s each on 16 vCPUs (AMD EPYC, Intel Xeon).", "r²SCAN+rVV10 force constants in VASP, 4 runs (99 to 101 atoms): 1,488 to 2,039 s each on 16 vCPUs (AMD EPYC).", "r²SCAN+rVV10 elastic constants in VASP, 6 runs (99 to 101 atoms): 2,136 to 5,857 s each on 16 vCPUs (AMD EPYC, Intel Xeon).", "HSE06 levels in VASP, 4 runs (99 to 101 atoms): 215 to 465 s each on 16 vCPUs (AMD EPYC, Intel Xeon).", "r²SCAN optical spectrum in VASP, 4 runs (99 to 101 atoms): 1,574 to 2,466 s each on 16 vCPUs (AMD EPYC)."]}